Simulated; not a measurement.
{"formula": "MnRh2O4", "space_group": "Fd-3m", "property": "surface energy and band edges", "of": {"face": "(1 0 0)", "terminations": ["2 O, with 2 Rh at 0.11 Å beneath it as cut", "Mn, with 2 O at 0.97 Å beneath it as cut"]}, "method": {"name": "r²SCAN+U (U = 1.7 eV on Mn) on a slab", "program": "dft"}, "notes": ["The cut breaks 10.7 Rh–O (2.05 Å) and 5.4 Mn–O (2.06 Å) bonds per nm², for the two new faces together.", "The slab's two sides differ, so its energy and stress are their means, and any pair of numbers is in the order of the terminations.", "With a U, the d or f electrons at a face may have several states, and no other was sought.", "The slab is bare and stoichiometric. A learned potential (PET-OMat) chose its cut.", "The remaining notes are on the crystal's structure and ground state.", "In our tests on oxides, the gap in r²SCAN with a U missed measured ones by 0.5 eV on average, and was about as often too wide as too narrow.", "r²SCAN+U can choose the wrong magnetic order, or give one to a crystal that really has none."], "caution": "Some of these results are doubtful; see the notes after them.", "values": {"mean_surface_energy_J_per_m2": null, "ionisation_energy_eV": null, "electron_affinity_eV": null}, "structure": {"origin_choice": 2, "cell": {"a": 8.634}, "sites": [["Mn", "8a", 0.125, 0.125, 0.125], ["Rh", "16d", 0.5, 0.5, 0.5], ["O", "32e", 0.2627, 0.2627, 0.2627]], "relaxed_in": "r²SCAN+U (U = 1.7 eV on Mn)", "starting_structure": "a calculated one from the Materials Project", "slab": {"atoms": 70, "thickness_A": 21.6, "surface_cell": {"a": 6.11, "b": 6.11, "gamma": 90.0}}}, "ground_state": {"method": "r²SCAN+U", "program": "dft", "energy_above_hull_meV_per_atom": 0, "magnetic_order": "antiferromagnetic"}, "notes_on_the_results": {"notes": ["As cut, the slab has an electric field inside, from a polar cut or from charge that passes between its sides, and it wasn't relaxed. Another termination of this face needn't have one. Such a field tilts a slab's levels, and makes its energy depend on its thickness. So its figures are unreliable, and none is given as a value."], "on_the_method": {"known_error": "None applies, since it gives no value."}}, "run_times": {"this_property": ["The learned potential PET-OMat, first guess at the structure, which DFT may not use (14 atoms): 7 s on 4 vCPUs (Intel Xeon).", "The learned potential PET-OMat, screening and relaxations of candidate slabs, 4 runs: from 57 s (at most 96 atoms, 1 face) to 8.1 min (at most 96 atoms, 7 faces) on 16 vCPUs, summing to 15 min.", "r²SCAN+U single point, 30 runs (spin-polarised): from 21 s (42 atoms, 16 k-points, cell with vacuum) to 36 min (140 atoms, 45 k-points, cell with vacuum) on 16 vCPUs (AMD EPYC), summing to 3.0 h.", "r²SCAN+U single point, 7 runs (spin-polarised): from 25 s (14 atoms, 80 k-points) to 6.4 min (42 atoms, 81 k-points, cell with vacuum) on 4 vCPUs, summing to 13 min.", "r²SCAN+U single point, 2 runs (spin-polarised): 15 s (84 atoms, 54 k-points, cell with vacuum) and 16 s (28 atoms, 702 k-points) on one H100 GPU.", "r²SCAN+U single point (140 atoms, 54 k-points, spin-polarised, cell with vacuum): 9.5 min on 32 vCPUs (AMD EPYC).", "r²SCAN+U relaxation in a fixed cell, 14 runs (spin-polarised, cell with vacuum): from 91 s (70 atoms, 36 k-points, 4 steps) to 16 min (84 atoms, 24 k-points, 8 steps) on 16 vCPUs, summing to 76 min.", "r²SCAN+U relaxation in a fixed cell (42 atoms, 36 k-points, spin-polarised, cell with vacuum, 4 steps): 6 s on one H100 GPU.", "r²SCAN+U relaxation in a fixed cell (140 atoms, 24 k-points, spin-polarised, cell with vacuum, 3 steps): 7.4 min on 32 vCPUs (AMD EPYC).", "HSE06 single point (14 atoms, 4×4×4 k-mesh, spin-polarised): 19 s on 16 vCPUs (AMD EPYC).", "r²SCAN+U single point with band energies (14 atoms, 4×4×4 k-mesh, bands at 1 k-point, spin-polarised): 12 s on 4 vCPUs (AMD EPYC).", "r²SCAN+U single point with band energies, 2 runs (140 atoms, spin-polarised, cell with vacuum): 12 min (15 k-points, bands at 14 k-points) and 17 min (16 k-points, bands at 20 k-points) on 16 vCPUs (AMD EPYC).", "HSE06 single point, 5 runs (spin-polarised, cell with vacuum): from 6.9 min (84 atoms, 4 k-points) to 16 min (42 atoms, 16 k-points) on 16 vCPUs (AMD EPYC), summing to 61 min.", "HSE06 single point (84 atoms, 8 k-points, spin-polarised, cell with vacuum): 12 min on 32 vCPUs (AMD EPYC).", "Together these used 112 vCPU-hours and 37 s of an H100.", "These runs were for 7 cuts of its faces together."]}}